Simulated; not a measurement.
{"formula": "AgAuF5", "space_group": "C2/c", "property": "Bader charges", "method": {"name": "r²SCAN+rVV10, with Bader's analysis of the density", "program": "our DFT code", "known_error": "In our tests on over 100 crystals, our DFT code's and VASP's mean charges of an element differed by 0.01 e in the median, and by about 0.3 e at most, in perchlorates, where our DFT code's match a calculation with all the electrons."}, "notes": ["A Bader charge is not an oxidation state: in a salt it's usually smaller, and in an alloy it also counts how the atoms share the space.", "Our own script averages the atoms' charges, and gives any maximum of the density on a bond between two like atoms of a non-metal or metalloid to those atoms.", "The values leave out spin–orbit coupling.", "The remaining notes are on the crystal's structure and ground state.", "Without a U, the gap in r²SCAN+rVV10 of a compound with moments on an open d shell can be several times too narrow.", "r²SCAN+rVV10 can choose the wrong magnetic order, or give one to a crystal that really has none."], "values": {"mean_charges_e": {"Ag": 1.3, "Au": 1.56, "F": -0.57}, "mean_basin_volumes_Å3": {"Ag": 15.2, "Au": 17.1, "F": 12.1}}, "structure": {"cell": {"a": 6.434, "b": 7.357, "c": 7.851, "beta": 90.61}, "sites": [["Ag", "4a", 0, 0, 0], ["Au", "4e", 0, 0.4303, 0.25], ["F", "4e", 0, 0.9179, 0.25], ["F", "8f", 0.1362, 0.2423, 0.3814], ["F", "8f", 0.1432, 0.395, 0.8935]], "relaxed_in": "r²SCAN+rVV10", "starting_structure": "a calculated one from the Alexandria database"}, "ground_state": {"method": "r²SCAN+rVV10", "program": "our DFT code", "energy_above_hull_meV_per_atom": 37, "magnetic_order": "antiferromagnetic"}, "notes_on_the_results": {"notes": ["The remaining notes are on the crystal's structure and ground state.", "Another structure of this formula, one built by analogy with a form of CuAuF₅, in space group P-1, lies 30 meV per atom below the crystal."]}, "run_times": {"this_property": ["Our DFT code, r²SCAN+rVV10 single point with Bader charges (28 atoms, 120 k-points, spin-polarised): 33 s on 16 vCPUs (AMD EPYC)."]}}